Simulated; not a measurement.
{"formula": "SrAl4O7", "space_group": "Pmn2_1", "property": "phonon spectrum", "method": {"name": "harmonic phonons by finite displacements in r²SCAN", "program": "The DFT code for the forces and phonopy 4.13 for the interpolation, with our own scripts for the force constants and sums", "known_error": "In our tests of r²SCAN on insulators without moments, the highest optical frequency at Γ, without any longitudinal shift, was typically 1.3% from the measured one (91 crystals) and the entropy at 298 K 1.2% (62), with nine in ten within about 6 and 4%, but one soft polar mode was 30% too low."}, "notes": ["The force constants are from frozen waves at 8 distinct wavevectors, on a superlattice that is at least 9 Å across.", "The LO–TO splitting is from Born charges and ε∞ found by perturbation theory with r²SCAN.", "The optical frequencies at Γ are without the shift of the longitudinal modes.", "On a superlattice under 10 Å across the displacements may be off by 5% or more, since it has few of the long waves on which they rest.", "The sums over the modes are given whether or not the crystal survives to each temperature, and leave out anharmonicity and thermal expansion.", "An instability between the calculated wavevectors could be missed, as could a weak one to a uniform strain.", "The Debye temperature is that of a Debye spectrum with the same mean frequency, and can lie far from the usual one, which rests on the sound waves.", "The dispersion's lines are in the reciprocal axes of the conventional cell, and run from Γ up to the wave that doubles the primitive cell. A point with * is interpolated, which is least sure for the lowest branches, and can make a real mode imaginary. At ζ = 0 the longitudinal modes have their shift for that direction. On a superlattice under 10 Å across, a low mode with * can be off by half or more, as one was in our test of HfVGe.", "Wavevectors q are in the reciprocal axes of the conventional cell.", "The remaining notes are on the crystal's structure and ground state.", "The gap in r²SCAN is typically 20 to 30% too narrow, by our tests."], "values": {"has_imaginary_modes": false, "highest_frequency_cm-1": 978, "optical_frequencies_at_gamma_cm-1": [50, 56, 73, 75, 89, 103, 110, 124, 143, 162, 165, 173, 175, 176, 179, 201, 221, 222, 243, 267, 282, 295, 303, 310, 316, 317, 343, 343, 362, 374, 382, 392, 394, 400, 406, 414, 449, 464, 468, 534, 552, 609, 612, 613, 623, 635, 649, 673, 685, 698, 699, 710, 718, 722, 727, 729, 730, 749, 765, 837, 856, 857, 866, 873, 877, 880, 905, 936, 966], "highest_longitudinal_frequency_at_gamma_cm-1": 978, "frequencies_at_zone_boundary_cm-1": {"q = (1/2, 0, 0)": [34, 34, 42, 42, 63, 63, 79, 79, 120, 120, 133, 133, 165, 165, 168, 168, 186, 186, 207, 207, 237, 237, 274, 274, 299, 299, 318, 318, 332, 332, 356, 356, 376, 376, 386, 386, 405, 405, 440, 440, 466, 466, 543, 543, 612, 612, 616, 616, 652, 652, 683, 683, 695, 695, 718, 718, 728, 728, 728, 728, 764, 764, 849, 849, 857, 857, 878, 878, 921, 921, 973, 973], "q = (0, 1/2, 1/2)": [50, 50, 68, 68, 72, 72, 103, 103, 120, 120, 173, 173, 177, 177, 200, 200, 203, 203, 246, 246, 249, 249, 277, 277, 291, 291, 291, 291, 297, 297, 312, 312, 329, 329, 357, 357, 375, 375, 408, 408, 538, 538, 540, 540, 578, 578, 578, 578, 694, 694, 698, 698, 721, 721, 725, 725, 753, 753, 770, 770, 784, 784, 868, 868, 878, 878, 882, 882, 898, 898, 909, 909], "q = (1/2, 1/2, 1/2)": [50, 50, 67, 67, 80, 80, 90, 90, 125, 125, 174, 174, 179, 179, 192, 192, 207, 207, 245, 245, 252, 252, 275, 275, 290, 290, 294, 294, 295, 295, 311, 311, 328, 328, 359, 359, 386, 386, 398, 398, 535, 535, 547, 547, 570, 570, 583, 583, 686, 686, 704, 704, 718, 718, 731, 731, 750, 750, 777, 777, 777, 777, 869, 869, 880, 880, 881, 881, 899, 899, 908, 908], "q = (1/2, 0, 1/2)": [52, 52, 66, 66, 84, 84, 104, 104, 137, 137, 141, 141, 154, 154, 157, 157, 187, 187, 228, 228, 244, 244, 259, 259, 280, 280, 295, 295, 321, 321, 337, 337, 356, 356, 390, 390, 421, 421, 434, 434, 474, 474, 499, 499, 609, 609, 626, 626, 665, 665, 697, 697, 699, 699, 715, 715, 745, 745, 773, 773, 788, 788, 864, 864, 868, 868, 876, 876, 909, 909, 920, 920], "q = (0, 0, 1/2)": [54, 54, 71, 71, 88, 88, 92, 92, 132, 132, 146, 146, 151, 151, 172, 172, 178, 178, 229, 229, 249, 249, 260, 260, 267, 267, 305, 305, 319, 319, 337, 337, 354, 354, 392, 392, 420, 420, 433, 433, 480, 480, 494, 494, 616, 616, 618, 618, 676, 676, 685, 685, 703, 703, 712, 712, 749, 749, 770, 770, 790, 790, 857, 857, 873, 873, 878, 878, 913, 913, 916, 916], "q = (1/2, 1/2, 0)": [66, 66, 74, 74, 77, 77, 102, 102, 127, 127, 131, 131, 156, 156, 171, 171, 209, 209, 235, 235, 247, 247, 254, 254, 275, 275, 315, 315, 324, 324, 339, 339, 371, 371, 397, 397, 411, 411, 452, 452, 476, 476, 486, 486, 603, 603, 607, 607, 637, 637, 696, 696, 722, 722, 727, 727, 733, 733, 759, 759, 778, 778, 848, 848, 877, 877, 887, 887, 896, 896, 934, 934], "q = (0, 1/2, 0)": [66, 68, 69, 79, 79, 84, 98, 103, 104, 119, 135, 154, 157, 158, 160, 173, 200, 213, 236, 237, 243, 248, 257, 261, 266, 283, 303, 321, 322, 324, 334, 344, 364, 386, 396, 402, 406, 410, 442, 459, 459, 485, 489, 492, 595, 595, 613, 614, 636, 644, 679, 709, 721, 721, 728, 729, 731, 739, 747, 755, 770, 799, 836, 870, 873, 876, 879, 880, 899, 901, 926, 942]}, "dispersion_cm-1": {"(ζ, 0, 0)": {"ζ = 0": [0, 0, 0, 50, 56, 73, 75, 103, 110, 124, 131, 143, 162, 165, 173, 175, 179, 181, 201, 221, 222, 244, 267, 282, 295, 303, 310, 316, 317, 343, 355, 362, 374, 382, 392, 394, 401, 412, 414, 449, 464, 468, 534, 552, 610, 612, 613, 623, 649, 658, 673, 685, 698, 699, 710, 722, 727, 727, 729, 730, 762, 765, 837, 856, 857, 866, 877, 880, 904, 936, 966, 978], "ζ = 1/4*": [18, 22, 37, 50, 54, 68, 69, 100, 115, 123, 131, 138, 164, 165, 168, 171, 182, 186, 201, 217, 228, 242, 269, 280, 296, 301, 313, 318, 321, 341, 355, 360, 375, 380, 384, 395, 399, 408, 427, 447, 465, 468, 537, 549, 611, 612, 613, 621, 650, 656, 677, 686, 695, 698, 714, 721, 727, 727, 729, 729, 763, 765, 840, 856, 857, 860, 877, 879, 910, 932, 969, 977], "ζ = 1/2": [34, 34, 42, 42, 63, 63, 79, 79, 120, 120, 133, 133, 165, 165, 168, 168, 186, 186, 207, 207, 237, 237, 274, 274, 299, 299, 318, 318, 332, 332, 356, 356, 376, 376, 386, 386, 405, 405, 440, 440, 466, 466, 543, 543, 612, 612, 616, 616, 652, 652, 683, 683, 695, 695, 718, 718, 728, 728, 728, 728, 764, 764, 849, 849, 857, 857, 878, 878, 921, 921, 973, 973]}, "(0, ζ, 0)": {"ζ = 0": [0, 0, 0, 50, 73, 75, 76, 89, 110, 119, 124, 143, 163, 165, 173, 176, 179, 179, 203, 221, 222, 243, 267, 282, 295, 304, 316, 317, 324, 343, 343, 362, 382, 384, 392, 400, 406, 411, 414, 455, 464, 468, 534, 552, 609, 612, 613, 626, 635, 655, 673, 685, 699, 703, 710, 718, 722, 727, 730, 749, 754, 799, 837, 856, 866, 873, 877, 880, 905, 923, 936, 974], "ζ = 1/4*": [45, 47, 63, 73, 77, 85, 89, 98, 109, 115, 130, 147, 155, 158, 160, 164, 188, 190, 220, 234, 238, 252, 264, 267, 286, 288, 304, 312, 328, 330, 341, 359, 373, 391, 394, 403, 410, 416, 427, 449, 460, 470, 512, 524, 599, 607, 615, 615, 636, 640, 679, 700, 713, 715, 725, 728, 728, 731, 739, 749, 768, 793, 834, 866, 870, 873, 877, 879, 901, 915, 932, 954], "ζ = 1/2": [66, 68, 69, 79, 79, 84, 98, 103, 104, 119, 135, 154, 157, 158, 160, 173, 200, 213, 236, 237, 243, 248, 257, 261, 266, 283, 303, 321, 322, 324, 334, 344, 364, 386, 396, 402, 406, 410, 442, 459, 459, 485, 489, 492, 595, 595, 613, 614, 636, 644, 679, 709, 721, 721, 728, 729, 731, 739, 747, 755, 770, 799, 836, 870, 873, 876, 879, 880, 899, 901, 926, 942]}, "(0, 0, ζ)": {"ζ = 0": [0, 0, 0, 56, 62, 73, 75, 89, 103, 124, 131, 143, 162, 166, 175, 175, 176, 179, 201, 221, 222, 243, 268, 282, 295, 303, 310, 316, 323, 343, 362, 368, 374, 382, 394, 394, 400, 406, 420, 449, 465, 468, 534, 552, 609, 612, 613, 623, 635, 649, 685, 689, 698, 709, 710, 718, 722, 727, 729, 749, 765, 796, 837, 856, 857, 873, 874, 877, 905, 936, 938, 966], "ζ = 1/4*": [43, 50, 58, 68, 88, 92, 93, 98, 108, 108, 136, 147, 150, 151, 166, 172, 176, 186, 214, 222, 227, 231, 272, 280, 284, 288, 302, 314, 319, 344, 351, 353, 371, 372, 377, 396, 409, 409, 431, 446, 459, 462, 525, 538, 592, 599, 617, 618, 670, 671, 685, 690, 704, 705, 708, 718, 738, 746, 752, 758, 769, 794, 844, 860, 868, 873, 874, 875, 903, 930, 930, 938], "ζ = 1/2": [54, 54, 71, 71, 88, 88, 92, 92, 132, 132, 146, 146, 151, 151, 172, 172, 178, 178, 229, 229, 249, 249, 260, 260, 267, 267, 305, 305, 319, 319, 337, 337, 354, 354, 392, 392, 420, 420, 433, 433, 480, 480, 494, 494, 616, 616, 618, 618, 676, 676, 685, 685, 703, 703, 712, 712, 749, 749, 770, 770, 790, 790, 857, 857, 873, 873, 878, 878, 913, 913, 916, 916]}}, "density_of_states": {"bin_width_cm-1": 50, "percent_of_modes": [1, 9, 6, 8, 6, 7, 7, 6, 5, 2, 3, 3, 3, 4, 9, 5, 1, 8, 5, 0]}, "mean_frequency_cm-1": 455, "mean_frequency_by_element_cm-1": {"Sr": 93, "Al": 486, "O": 489}, "debye_temperature_of_the_mean_frequency_K": 873, "widest_gap_cm-1": 35, "branch_groups": [{"branches": 44, "range_cm-1": [0, 553], "kinetic_energy_percent": {"O": 55, "Al": 31, "Sr": 14}}, {"branches": 18, "range_cm-1": [567, 799], "kinetic_energy_percent": {"O": 58, "Al": 42}}, {"branches": 10, "range_cm-1": [834, 978], "kinetic_energy_percent": {"O": 73, "Al": 27}}], "zero_point_energy_meV_per_atom": 84.6, "vibrational_free_energy_meV_per_atom": {"50 K": 84, "100 K": 83, "200 K": 74, "298 K": 60, "600 K": -16, "1000 K": -170}, "vibrational_entropy_J_per_K_mol_atoms": {"50 K": 1.5, "100 K": 4.7, "200 K": 11.2, "298 K": 17.1, "600 K": 30.8, "1000 K": 42.6}, "isochoric_heat_capacity_J_per_K_mol_atoms": {"50 K": 2.9, "100 K": 6.7, "200 K": 12.6, "298 K": 16.7, "600 K": 22.0, "1000 K": 23.8}, "isochoric_specific_heat_at_298_K_J_per_g_K": 0.65, "mean_on_site_force_constant_N_per_m": {"Sr": 66, "Al": 476, "O": 296}, "rms_displacement_along_one_axis_at_298_K_Å": {"Sr": 0.131, "Al": 0.078, "O": 0.1}, "rms_displacement_along_one_axis_at_0_K_Å": {"Sr": 0.051, "Al": 0.045, "O": 0.059}, "rms_displacement_by_axis_at_298_K_Å": {"Sr": {"a": 0.124, "b": 0.143, "c": 0.123}, "Al": {"a": 0.075, "b": 0.082, "c": 0.076}, "O": {"a": 0.091, "b": 0.11, "c": 0.099}}}, "structure": {"cell": {"a": 12.759, "b": 5.13, "c": 4.879}, "sites": [["Sr", "2a", 0, 0.1382, 0], ["Al", "4b", 0.1186, 0.6739, 0.4429], ["Al", "4b", 0.249, 0.1751, 0.4315], ["O", "2a", 0, 0.794, 0.327], ["O", "4b", 0.1312, 0.7431, 0.7907], ["O", "4b", 0.1349, 0.3459, 0.3608], ["O", "4b", 0.2235, 0.8589, 0.2882]], "relaxed_in": "r²SCAN", "starting_structure": "a calculated one from the Alexandria database"}, "ground_state": {"method": "r²SCAN", "program": "dft", "energy_above_hull_meV_per_atom": 81, "magnetic_order": "none"}, "notes_on_the_results": {"notes": ["The zone's boundary is listed only where a wave doubles the cell. The softest mode there has 47% of its kinetic energy on Sr, 28% on O and 25% on Al, and moves the atoms mostly along b. Sr moves furthest.", "The remaining notes are on the crystal's structure and ground state.", "Another structure of this formula, a measured one (COD 9007445) in space group C2/c, lies 68 meV per atom below the crystal."]}, "run_times": {"this_property": ["r²SCAN single point (24 atoms, 64 k-points): 37 s on 4 vCPUs (AMD EPYC).", "r²SCAN single point, 169 runs: from 9 s (24 atoms, 64 k-points) to 49 s (48 atoms, 32 k-points) on 16 vCPUs (AMD EPYC), summing to 56 min.", "r²SCAN DFPT permittivity and Born charges with their ground state (24 atoms, 32 k-points, further k-points of its own for the field's response): 29 s on 16 vCPUs (AMD EPYC).", "phonopy, phonon spectrum and thermal properties from given force constants (24 atoms): 4 s on 4 vCPUs (AMD EPYC).", "phonopy, phonon density of states from given force constants (24 atoms): 2 s on 4 vCPUs (AMD EPYC).", "phonopy, phonon dispersion from given force constants (24 atoms): 2 s on 4 vCPUs (AMD EPYC).", "Together these used 15 vCPU-hours."]}}